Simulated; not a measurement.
{"formula": "Al2AsP", "space_group": "I-42d", "property": "Seebeck coefficient against doping and temperature", "of": {"carriers": "electrons"}, "method": {"name": "Boltzmann equation at a constant relaxation time, on r²SCAN's bands with spin–orbit coupling", "program": "The DFT code and BoltzTraP2 26.3.1"}, "notes": ["BoltzTraP2 interpolated the bands from 273 k-points that symmetry leaves distinct, and misses further points near the edges by about 1 meV.", "Each mass is that of one parabolic band with as many electrons and the same conductivity or Seebeck coefficient.", "The values without an axis are for grains of all orientations side by side.", "While one sign of carrier conducts, the coefficient depends on how the relaxation time changes with energy, and not on its length. The second set of values has scattering in proportion to the density of states, which in doped crystals missed measurements by more, nearly always falling short, and sometimes had the wrong sign.", "The highest power factor is sought among the dopings of 10¹⁷ to 10²¹ per cm³ that give the coefficient the carriers' own sign, and leave the Fermi level within 0.5 eV of the gap.", "Doping only moves the Fermi level in the static crystal's bands, which is crude at 10²¹ per cm³. Phonon drag and polarons are left out, and whether the crystal can be so doped or so heated isn't calculated.", "The remaining notes are on the crystal's structure and ground state.", "The gap in r²SCAN is typically 20 to 30% too narrow, by our tests."], "caution": "Some of these results are doubtful; see the notes after them.", "structure": {"cell": {"a": 5.578, "c": 11.148}, "sites": [["Al", "8d", 0.2611, 0.25, 0.125], ["As", "4a", 0, 0, 0], ["P", "4b", 0, 0, 0.5]], "relaxed_in": "r²SCAN", "starting_structure": "a calculated one from the Alexandria database"}, "values": {"net_doping_per_cm3": [1e+18, 1e+19, 1e+20, 1e+21], "seebeck_coefficient_microvolt_per_K": {"300 K": [-458, -264, -99, -25], "600 K": [-550, -353, -169, -50], "900 K": [-605, -408, -218, -76]}, "seebeck_coefficient_with_scattering_by_density_of_states_microvolt_per_K": {"300 K": [-404, -214, -65, -6], "600 K": [-496, -300, -122, -19], "900 K": [-548, -351, -164, -34]}, "seebeck_coefficient_by_axis_microvolt_per_K": {"a": {"300 K": [-457, -263, -99, -28], "600 K": [-550, -353, -170, -55], "900 K": [-607, -409, -220, -82]}, "c": {"300 K": [-461, -266, -99, -18], "600 K": [-549, -352, -168, -39], "900 K": [-601, -404, -213, -61]}}, "conductivity_over_relaxation_time_1e18_per_ohm_m_s": {"300 K": [0.083, 0.83, 8.0, 62], "600 K": [0.079, 0.79, 7.6, 61], "900 K": [0.075, 0.75, 7.3, 60]}, "conductivity_over_relaxation_time_by_axis_1e18_per_ohm_m_s": {"a": {"300 K": [0.085, 0.85, 8.1, 66], "600 K": [0.081, 0.8, 7.8, 65], "900 K": [0.077, 0.76, 7.5, 64]}, "c": {"300 K": [0.08, 0.8, 7.7, 56], "600 K": [0.076, 0.76, 7.4, 54], "900 K": [0.072, 0.71, 6.9, 51]}}, "undoped_seebeck_coefficient_microvolt_per_K": {"900 K": -335}, "undoped_seebeck_coefficient_with_scattering_by_density_of_states_microvolt_per_K": {"900 K": -776}, "undoped_seebeck_coefficient_by_axis_microvolt_per_K": {"a": {"900 K": -350}, "c": {"900 K": -302}}, "undoped_conductivity_over_relaxation_time_1e18_per_ohm_m_s": {"900 K": 0.00017}, "undoped_conductivity_over_relaxation_time_by_axis_1e18_per_ohm_m_s": {"a": {"900 K": 0.00017}, "c": {"900 K": 0.00016}}, "undoped_carriers_of_each_sign_per_cm3": {"900 K": 1500000000000000.0}, "fermi_level_above_the_conduction_band_bottom_eV": {"300 K": [-0.07, 0.0, 0.1, 0.41], "600 K": [-0.2, -0.08, 0.07, 0.4], "900 K": [-0.35, -0.17, 0.03, 0.39]}, "conductivity_mass_in_electron_masses": {"300 K": [0.34, 0.34, 0.35, 0.45], "600 K": [0.36, 0.36, 0.37, 0.46], "900 K": [0.38, 0.38, 0.39, 0.47]}, "seebeck_mass_in_electron_masses": {"300 K": [0.76, 0.76, 0.77, 0.84], "600 K": [0.77, 0.77, 0.78, 0.85], "900 K": [0.79, 0.79, 0.8, 0.87]}, "highest_power_factor_over_relaxation_time_1e10_W_per_m_K2_s": {"300 K": 8.2, "600 K": 23, "900 K": 40}, "doping_at_that_power_factor_per_cm3": {"300 K": 6e+19, "600 K": 2e+20, "900 K": 3e+20}, "seebeck_coefficient_at_that_power_factor_microvolt_per_K": {"300 K": -134, "600 K": -133, "900 K": -136}, "gap_of_these_bands_eV": 1.78}, "ground_state": {"method": "r²SCAN", "program": "dft", "energy_above_hull_meV_per_atom": 3, "magnetic_order": "none"}, "notes_on_the_results": {"notes": ["The bands have a gap of 1.78 eV, against a gap of 1.84 eV without spin–orbit coupling.", "Within 0.3 eV of their bottom, the conduction bands have minima at Γ (one valley) and at the zone-boundary point k = (0, 0, 1) (one valley, shared by 2 bands). Here k is in the reciprocal axes of the conventional cell. Valleys with a barrier of under 15 meV between them count as one.", "The undoped values hang on the gap, and the coefficient above all on the assumption that electrons and holes have the same relaxation time. At 900 K they hold only for a perfect crystal, since a real one's defects can outnumber so few carriers. At 900 K the coefficient can be tens of μV/K off, since the sums count no state over 18 kT from the Fermi level. At 300 and 600 K the gap is too wide for the sums to give them."], "on_the_method": {"known_error": "In our only tests with gaps over 1 eV in r²SCAN, on three oxides and TiCoSb, whose gaps reach 2.2 eV, it fell short of all 14 measured coefficients, typically by a third."}}, "run_times": {"this_property": ["r²SCAN+SOC single point with band energies, 3 runs (8 atoms, 75 k-points): from 10 s (bands at 30 k-points) to 25 s (bands at 167 k-points) on 16 vCPUs (AMD EPYC), summing to 59 s.", "BoltzTraP2, band interpolation and Boltzmann transport (8 atoms, 20 bands, 273 irreducible k-points): 7 s on 4 vCPUs (AMD EPYC).", "BoltzTraP2, band interpolation and search for valleys (8 atoms, 20 bands, 273 irreducible k-points): 4 s on 4 vCPUs (AMD EPYC).", "Together these used 16 vCPU-minutes."]}}